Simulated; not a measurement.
{"formula": "BiCm3O3", "space_group": "C2/m", "property": "relaxed structure and formation energy", "method": {"name": "r²SCAN", "program": "dft", "known_error": "On compounds of Pa to Cm in our tests, with or without rVV10, it missed over 50 measured formation enthalpies by 0.07 to 0.08 eV per atom and 147 volumes by 2.2% on average."}, "notes": ["DFT took every step of the relaxation. No distortion of lower symmetry was looked for, except any that an order of spins or orbitals brings, so the crystal may be unstable against one.", "The values with spin–orbit coupling rest on a further run, with no atom moved and the spins started along c. All the others leave it out. With Pa to Cm we haven't tested the coupling's effect on the formation energy against measurement, and it can differ much between functionals and between programs.", "The hull is built from a list of measured and predicted phases of these elements, in the same method. Most of those were relaxed by a learned potential and then loosely by DFT, which in a few left the potential's cell as it was.", "In our tests the cohesive energies of Th to Cm missed by up to 1 eV per atom.", "Without spin–orbit coupling, which lowers free atoms of Tl, Pb, Bi and Po, the cohesive energy is too high.", "The density takes Cm's mass number as 247.", "A label such as Cm1 counts that element's sites, in the structure's order.", "Our list of phases has no other structure of this formula, so none was compared.", "Nearly all the compounds of Cm from which the hull is built are copies of like elements' compounds, so a missing competing phase is likelier than usual.", "Curium has no stable isotope, so this crystal is radioactive.", "Its gap is called direct or indirect in the zone of the magnetic cell, which is twice as large as the crystal's primitive cell and folds its bands.", "Its band edges weren't searched for again with spin–orbit coupling, so its gap with that may be too wide. Its two gaps alone don't show whether spin–orbit coupling has inverted the bands.", "With spin–orbit coupling a gap in r²SCAN is usually too narrow, unless the bands are inverted, so it needn't be nearer the real one than the gap without.", "r²SCAN can choose the wrong magnetic order, or give one to a crystal that really has none."], "caution": "Some of these results are doubtful; see the notes after them.", "values": {"formation_energy_eV_per_atom": -2.802, "energy_above_hull_meV_per_atom": 0, "cohesive_energy_eV_per_atom": 5.97, "band_gap_eV": 0.41, "gap_is_direct": false, "least_direct_gap_eV": 0.43, "density_g_per_cm3": 11.57, "volume_Å3_per_atom": 20.47, "magnetic_order": "antiferromagnetic", "kind_of_order_is_decided_in_this_method": true, "net_moment_μB_per_formula_unit": 0.0, "formation_energy_with_spin_orbit_eV_per_atom": -2.772, "band_gap_with_spin_orbit_eV": 0.3, "dimensions_of_bonding": 3, "is_polar": false, "nearest_neighbours_Å": {"Cm–O": 2.28, "Bi–Cm": 3.29}, "neighbours": {"Bi": "8 Cm (2 at 3.29, 2 at 3.34 and 4 at 3.50 Å)", "Cm1": "4 O (1 at 2.28, 2 at 2.33 and 1 at 2.38 Å) and 2 Bi at 3.34 Å [CmO₄, with angles of 82, 105, 119 and 166°]", "Cm2": "4 O (1 at 2.28, 2 at 2.33 and 1 at 2.53 Å) and 2 Bi at 3.29 Å [CmO₄, with angles of 85, 99, 118 and 174°]", "Cm3": "4 O (3 at 2.32 and 1 at 2.62 Å) and 4 Bi at 3.50 Å", "O1": "4 Cm (2 at 2.33, 1 at 2.38 and 1 at 2.53 Å)", "O2": "4 Cm (1 at 2.28 and 3 at 2.32 Å)", "O3": "4 Cm (1 at 2.28, 2 at 2.33 and 1 at 2.62 Å)"}, "shortest_distances_of_other_pairs_Å": {"Cm–Cm": 3.6}, "lowest_mixture_of_other_formulas": [{"formula": "Cm2O3", "space_group": "Ia-3", "share_of_atoms": 0.476, "formation_energy_eV_per_atom": -3.499, "structure_is_by_analogy": true}, {"formula": "BiCm2O2", "space_group": "I4/mmm", "share_of_atoms": 0.357, "formation_energy_eV_per_atom": -2.719, "structure_is_by_analogy": true}, {"formula": "Cm4Bi3", "space_group": "I-43d", "share_of_atoms": 0.167, "formation_energy_eV_per_atom": -0.852, "structure_is_by_analogy": true}], "energy_above_that_mixture_meV_per_atom": -22}, "structure": {"cell": {"a": 13.545, "b": 4.002, "c": 12.071, "beta": 118.85}, "sites": [["Bi", "4i", 0.1221, 0, 0.1809], ["Cm", "4i", 0.1521, 0, 0.7042], ["Cm", "4i", 0.371, 0, 0.5996], ["Cm", "4i", 0.3801, 0, 0.0586], ["O", "4i", 0.1593, 0, 0.511], ["O", "4i", 0.1903, 0, 0.9101], ["O", "4i", 0.437, 0, 0.2988]], "relaxed_in": "r²SCAN", "before_relaxation": {"source": "a guess, made by putting other elements into another crystal's structure, with its cell estimated from like compounds, by learned potentials and a fit to DFT's volumes", "space_group": "C2/m", "cell": {"a": 13.625, "b": 3.883, "c": 12.138, "beta": 118.7}, "sites": [["Bi", "4i", 0.1177, 0, 0.1758], ["Cm", "4i", 0.1547, 0, 0.7045], ["Cm", "4i", 0.3716, 0, 0.5989], ["Cm", "4i", 0.3772, 0, 0.0594], ["O", "4i", 0.1633, 0, 0.5134], ["O", "4i", 0.1904, 0, 0.9075], ["O", "4i", 0.4373, 0, 0.3062]]}}, "notes_on_the_results": {"notes": ["Through their 4 O, Cm1 and Cm2 each share edges with 2 Cm, and corners with 8 Cm (Cm–O–Cm 99 to 119°). Through its 4 O, Cm3 shares edges with 4 Cm, and corners with 4 Cm (Cm–O–Cm 104 to 119°). That count leaves out Bi.", "The formation energy is relative to rhombohedral Bi, antiferromagnetic distorted double hcp Cm and O₂ molecules.", "The relaxed crystal is itself among the listed phases, one built by analogy with a form of Gd₃BiO₃.", "In r²SCAN, a gap as narrow as this crystal's is often half the real one, or less."]}, "run_times": {"relaxation_and_ground_state": ["r²SCAN single point (14 atoms, 36 k-points, spin-polarised): 77 s on 4 vCPUs (Intel Xeon).", "r²SCAN single point, 48 runs (spin-polarised): from 30 s (14 atoms, 160 k-points) to 3.2 min (28 atoms, 80 k-points, light settings) on 16 vCPUs, summing to 66 min.", "r²SCAN relaxation, 5 runs (spin-polarised): from 3.0 min (14 atoms, 80 k-points, 6 steps) to 7.6 min (14 atoms, 160 k-points, 9 steps) on 16 vCPUs (Intel Xeon), summing to 24 min.", "r²SCAN single point with band energies, 3 runs (28 atoms, spin-polarised): from 32 s (24 k-points, bands at 12 k-points) to 3.4 min (80 k-points, bands at 145 k-points) on 16 vCPUs, summing to 6.5 min.", "r²SCAN+SOC single point with band energies (28 atoms, 24 k-points, bands at 12 k-points): 16 min on 16 vCPUs (Intel Xeon).", "Together these used 30 vCPU-hours."]}}